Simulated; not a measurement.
{"formula": "C15H10N2S", "space_group": "P-1", "property": "band gap", "method": {"name": "HSE06, without phonons or spin–orbit coupling, but for the values that name the coupling", "program": "dft", "known_error": ""}, "notes": ["Coordinates of k are in the reciprocal axes of the conventional cell."], "values": {"band_gap_eV": 3.39, "gap_type": "indirect", "valence_top_at": "zone-boundary point k = (0, 0, 0.5)", "conduction_bottom_at": "zone-boundary point k = (0.5, 0, 0)", "least_direct_gap_eV": 3.52, "least_direct_gap_at": "zone-boundary point k = (0.5, 0, 0)", "band_gap_with_spin_orbit_eV": 3.39}, "structure": {"cell": {"a": 3.755, "b": 12.074, "c": 13.315, "alpha": 74, "beta": 83.77, "gamma": 84.54}, "sites": [["C", "2i", -0.0037, 0.3084, 0.2067], ["C", "2i", 0.008, 0.1534, 0.124], ["C", "2i", 0.0722, 0.192, 0.2104], ["C", "2i", 0.1272, 0.7727, 0.9652], ["C", "2i", 0.1353, 0.6172, 0.8826], ["C", "2i", 0.197, 0.6568, 0.9678], ["C", "2i", 0.2121, 0.0999, 0.2931], ["C", "2i", 0.2466, 0.9929, 0.2706], ["C", "2i", 0.2763, 0.6871, 0.3986], ["C", "2i", 0.3152, 0.5775, 0.383], ["C", "2i", 0.3053, 0.118, 0.3859], ["C", "2i", 0.3829, 0.7818, 0.3171], ["C", "2i", 0.4296, 0.3452, 0.7929], ["C", "2i", 0.4602, 0.5607, 0.2873], ["C", "2i", 0.4666, 0.2349, 0.7785], ["H", "2i", 0.0424, 0.3394, 0.273], ["H", "2i", 0.1781, 0.8039, 0.0309], ["H", "2i", 0.1915, 0.5265, 0.8867], ["H", "2i", 0.1599, 0.7012, 0.4726], ["H", "2i", 0.2328, 0.504, 0.4461], ["H", "2i", 0.3021, 0.5969, 0.0364], ["H", "2i", 0.306, 0.3561, 0.8672], ["H", "2i", 0.3666, 0.163, 0.8402], ["H", "2i", 0.3876, 0.891, 0.4113], ["H", "2i", 0.4895, 0.4747, 0.2758], ["N", "2i", 0.3455, 0.8912, 0.3364], ["N", "2i", 0.3846, 0.1377, 0.4608], ["S", "2i", 0.1223, 0.0058, 0.1449]], "relaxed_in": "r²SCAN+rVV10", "starting_structure": "a measured one from the Crystallography Open Database"}, "ground_state": {"method": "r²SCAN+rVV10", "program": "dft", "energy_above_hull_meV_per_atom": 227, "band_gap_eV": 2.73, "magnetic_order": "none"}, "notes_on_the_results": {"notes": ["Spin–orbit coupling doesn't change the gap in r²SCAN on this structure, and so is taken not to change HSE06's.", "The remaining notes are on the crystal's structure and ground state.", "Its volume ends 7% smaller than in the measured structure from which it began. The calculation leaves out thermal and zero-point expansion."]}, "run_times": {"this_property": ["HSE06 single point with band energies (56 atoms, 20 k-points, bands at 4 k-points): 49 s on 32 vCPUs (AMD EPYC).", "r²SCAN single point, 2 runs (56 atoms): 11 s (20 k-points) and 30 s (90 k-points) on 16 vCPUs (Intel Xeon).", "r²SCAN single point with band energies, 2 runs (56 atoms, 20 k-points): 18 s (bands at 45 k-points) and 53 s (bands at 104 k-points) on 16 vCPUs (Intel Xeon).", "r²SCAN+SOC single point with band energies (56 atoms, 20 k-points, with a search for the band edges over many further k-points): 38 s on 16 vCPUs (AMD EPYC).", "Together these used 66 vCPU-minutes.", "Of these, the runs added for a study of the band edges with spin–orbit coupling (methods run: r²SCAN, r²SCAN+SOC) used 40 vCPU-minutes.", "A calculation may also rest on runs that weren't added for it."]}}